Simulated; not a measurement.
{"formula": "Pd6Au2Bi", "space_group": "C2/m", "property": "optical response and colour of a metal", "method": {"name": "r²SCAN", "program": "dft", "known_error": "In our tests on 21 metals, its reflectance near 633 nm missed the measured one by 4 percentage points in the median, but by 19 to 28 in copper, TiN and AuAl₂, and in an earlier test by 38 in VN."}, "notes": ["The spectrum is that of independent particles, without local fields or spin–orbit coupling. The free electrons' damping isn't calculated, but taken as 0.1 eV. The transitions between bands are smeared by 0.1 eV, and their lifetimes, which would smooth peaks and dips, are left out.", "A reflectance is a flat surface's at normal incidence, and the colour is that of its mirror reflection in daylight. They and ε are means over polarisations. The film is free-standing and has that mean ε, and the sunlight is AM1.5G. The sphere is far smaller than the wavelength, and a value for a range is a mean over photon energy.", "r²SCAN puts the filled d bands of Au too high, so any transitions from them begin too low, in a true metal by some tenths of an eV.", "The lowest plasmon is taken as the first energy at which ε₁ rises through zero with an ε₂ under 2, or under 5 if that zero is sharp."], "structure": {"cell": {"a": 8.862, "b": 4.14, "c": 8.489, "beta": 106.48}, "sites": [["Pd", "4i", 0.0104, 0, 0.339], ["Pd", "4i", 0.3392, 0, 0.4462], ["Pd", "4i", 0.3415, 0, 0.1152], ["Au", "4i", 0.3143, 0, 0.7587], ["Bi", "2a", 0, 0, 0]], "relaxed_in": "r²SCAN", "starting_structure": "a calculated one from the Alexandria database"}, "values": {"unscreened_plasma_energy_of_free_electrons_eV": 3.51, "least_unscreened_plasma_energy_over_polarisations_eV": 3.24, "polarisation_of_plasmon_and_onset": "in the direction in which the crystal conducts best", "lowest_plasmon_eV": null, "interband_onset_eV": null, "reflectance_percent": {"450 nm": 57, "550 nm": 64, "633 nm": 67, "650 nm": 68}, "permittivity_at_633_nm": {"ε1": -12, "ε2": 22}, "interband_ε2": {"0.5 eV": 99, "0.75 eV": 84, "1 eV": 60, "1.25 eV": 44, "1.5 eV": 33, "2 eV": 21, "3 eV": 11, "5 eV": 5.6}, "plasmonic_quality_−ε1/ε2_at_633_nm": 0.57, "colour_CIELAB": {"L*": 84, "a*": 0, "b*": 6, "C*": 6}, "sunlight_absorbed_by_an_opaque_piece_percent": 33, "daylight_through_a_10_nm_film_percent": 23, "width_of_hyperbolic_range_eV": 0.0, "absorption_of_a_small_sphere_in_water_um2_per_um3": {"400 to 700 nm": 17, "700 to 1350 nm": 3.5}, "mean_interband_ε2_from_800_to_2500_nm": 61}, "ground_state": {"method": "r²SCAN", "program": "dft", "energy_above_hull_meV_per_atom": 48, "magnetic_order": "none"}, "notes_on_the_results": {"notes": ["The free electrons' plasma energy is 3.51 eV (3.9 at 27° from a, 3.4 at 44° from c and 3.2 along b). The plasmon is given for light polarised in the direction in which the crystal conducts best. That polarisation's ε₁ first rises through zero at 7.93 eV, but with an ε₂ of 3.2 that is too damped to count as a plasmon. With such a loss a zero counts only if its width is under a fifth of its energy, and this one's width is more than that energy. That polarisation has no plasmon up to 24 eV.", "For light polarised in the direction in which the crystal conducts best, the ε₂ of the transitions between bands is already over 1 at 0.3 eV, the lowest energy that is looked at, so no onset is given.", "At 633 nm, depending on the polarisation, the reflectance runs from 64 to 71%, a contrast of 8 points by the unrounded values.", "The absorption of a small sphere of it in water has no strong, clear peak between 0.5 and 5 eV, but rises to 86 μm² per μm³ by 5 eV. The sphere's plasmon needs ε₁ near −3.5 and a small ε₂.", "From 0.40 eV to 1.00 eV, ε₁ is negative for one polarisation and positive for another, and that is the widest of several such stretches. But to count as hyperbolic it has to be larger in size than ε₂ in both, and no such range is 0.05 eV wide. Within that stretch it comes nearest at 0.62 eV, where ε is −19 + 110i at 27° from a and 8.8 + 86i at 43° from c."]}, "run_times": {"this_property": ["r²SCAN single point with independent-particle optics (9 atoms, 450 k-points, 225-point k-mesh for the optics, 157 bands, k·p interpolation between the k-points): 2.7 min on 4 vCPUs (AMD EPYC)."]}}